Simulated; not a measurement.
{"formula": "TiNbVSn", "space_group": "F-43m", "property": "magnetic ground state among collinear orders", "method": {"name": "r²SCAN", "program": "dft", "known_error": "On metals of V to Ni other than oxides and halides in our tests, it told rightly whether a magnet has a net moment or is an antiferromagnet in 82 of 96, made strong magnets' net moments 14% too large on average, and gave moments to 13 of 22 that have no magnetic order. Its competing phases and elements may have used any of our builds. Put on one zero, their energies agreed within 0.13 meV per atom in nine of ten, but about one magnetic run in fifty ended in another state."}, "notes": ["The moments are spins alone, and a site's is that within a sphere whose radius is about 0.4 of its atom's shortest bond.", "The values with spin–orbit coupling rest on a further run, with no atom moved and the spins started along c. All the others leave it out.", "The polarisation is averaged over about 0.1 eV.", "Moments that are too large can reverse the polarisation's sign, as they do in iron.", "r²SCAN can give a metal moments that are too large, or that the real one lacks, and can choose the wrong order."], "caution": "Some of these results are doubtful; see the notes after them.", "structure": {"cell": {"a": 6.521}, "sites": [["Ti", "4a", 0, 0, 0], ["Nb", "4c", 0.25, 0.25, 0.25], ["V", "4b", 0.5, 0.5, 0.5], ["Sn", "4d", 0.75, 0.75, 0.75]], "relaxed_in": "r²SCAN", "starting_structure": "a calculated one from the Alexandria database"}, "values": {"magnetic_order": "ferrimagnetic", "kind_of_order_is_decided_in_this_method": true, "net_moment_μB_per_formula_unit": 0.0, "site_moments_μB": {"Ti": 1.25, "Nb": 0.48, "V": -1.98}, "spin_polarisation_at_fermi_level_percent": 54, "with_spin_orbit": {"sizes_of_spin_moments_μB": {"Ti": 1.24, "Nb": 0.48, "V": 1.98}}, "without_it_on_the_same_k_points": {"sizes_of_spin_moments_μB": {"Ti": 1.24, "Nb": 0.48, "V": 1.98}}, "list_of_orders": [{"order": "the ground state's order (spins opposed in all of the Ti–V pairs at 3.26 Å and none of the V–V pairs at 4.61 Å)", "energy_meV_per_magnetic_atom": 0}, {"order": "spins opposed in half of the Ti–V pairs at 3.26 Å and half of the V–V pairs at 4.61 Å (0.2 μB on Ti and 0.9 μB on V)", "energy_meV_per_magnetic_atom": 173}, {"order": "spins opposed in 1/3 of the Ti–V pairs at 3.26 Å and 2/3 of the V–V pairs at 4.61 Å (0.3 μB on Ti and 0.7 μB on V)", "energy_meV_per_magnetic_atom": 178}]}, "ground_state": {"method": "r²SCAN", "program": "dft", "energy_above_hull_meV_per_atom": 42}, "notes_on_the_results": {"notes": ["By their coarse meshes of k-points, the list's energies can be several meV off.", "Spins are opposed in all of the Ti–V pairs at 3.26 Å and in none of the Ti–Ti pairs at 4.61 Å.", "This is the lowest state found from 11 collinear starts. The list's distances and energies, per Ti or V atom, are from rougher runs with fewer k-points, on the structure relaxed from parallel spins. Some spins of a parallel start turned over by themselves, so there is no relaxed parallel state to compare with. The list leaves out further states, from +179 up.", "The spin of the negative moments has a gap of 0.71 eV, with the Fermi level within 0.05 eV of its upper edge."]}}